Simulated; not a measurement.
{"formula": "Ra2CuSi2O7", "space_group": "P-42_1m", "property": "relaxed structure and formation energy", "method": {"name": "r²SCAN", "program": "dft", "known_error": "On oxides and halides in our tests, it missed measured formation enthalpies by 0.07 eV per atom and volumes by 1% on average."}, "notes": ["A learned potential took the relaxation's first steps, and DFT finished it. No distortion of lower symmetry was looked for, except any that an order of spins or orbitals brings, so the crystal may be unstable against one.", "The values with spin–orbit coupling rest on a further run, with no atom moved and the spins started along c. All the others leave it out.", "The hull is built from a list of measured and predicted phases of these elements, in the same method. Most of those were relaxed by a learned potential and then loosely by DFT, which in a few left the potential's cell as it was.", "In our tests the cohesive energies of 22 transition metals missed by 0.4 eV per atom on average, and a compound carries its elements' errors in proportion.", "A label such as O1 counts that element's sites, in the structure's order.", "The formation energy is relative to bcc Ra, fcc Cu, diamond Si and O₂ molecules.", "Nearly all the compounds of Ra from which the hull is built are copies of like elements' compounds, so a missing competing phase is likelier than usual.", "Radium has no stable isotope, so this crystal is radioactive.", "r²SCAN can choose the wrong magnetic order, or give one to a crystal that really has none."], "caution": "Some of these results are doubtful; see the notes after them.", "values": {"formation_energy_eV_per_atom": -2.742, "energy_above_hull_meV_per_atom": 28, "cohesive_energy_eV_per_atom": 5.75, "band_gap_eV": 1.59, "gap_is_direct": false, "least_direct_gap_eV": 1.6, "density_g_per_cm3": 5.9, "volume_Å3_per_atom": 16.03, "magnetic_order": "antiferromagnetic", "kind_of_order_is_decided_in_this_method": true, "net_moment_μB_per_formula_unit": 0.0, "formation_energy_with_spin_orbit_eV_per_atom": -2.742, "band_gap_with_spin_orbit_eV": 1.56, "dimensions_of_bonding": 3, "is_polar": false, "nearest_neighbours_Å": {"Si–O": 1.6, "Cu–O": 1.96, "Ra–O": 2.69}, "neighbours": {"Ra": "8 O at 2.69 to 3.07 Å", "Cu": "4 O at 1.96 Å [CuO₄, with angles of 99 and 133°]", "Si": "4 O (1 at 1.60, 2 at 1.63 and 1 at 1.68 Å) [SiO₄ tetrahedron, angles 105 to 115°]", "O1": "2 Si at 1.68 Å (142° apart) and 2 Ra at 2.90 Å", "O2": "1 Si at 1.60 Å and 3 Ra (1 at 2.69 and 2 at 2.81 Å)", "O3": "1 Si at 1.63 Å, 1 Cu at 1.96 Å (Si–O–Cu 132°) and 2 Ra at 2.86 and 3.07 Å"}, "shortest_distances_of_other_pairs_Å": {"Si–Si": 3.17, "Cu–Si": 3.29, "Ra–Si": 3.49, "Ra–Ra": 3.99}, "lowest_mixture_of_other_formulas": [{"formula": "RaSiO3", "space_group": "P2_12_12_1", "share_of_atoms": 0.833, "formation_energy_eV_per_atom": -3.17, "structure_is_by_analogy": true}, {"formula": "CuO", "space_group": "C2/c", "share_of_atoms": 0.167, "formation_energy_eV_per_atom": -0.771, "structure_is_from": "the Materials Project"}], "energy_above_that_mixture_meV_per_atom": 28}, "structure": {"cell": {"a": 8.416, "c": 5.431}, "sites": [["Ra", "4e", 0.1677, 0.6677, 0.4916], ["Cu", "2a", 0, 0, 0], ["Si", "4e", 0.3668, 0.8668, 0.0194], ["O", "2c", 0, 0.5, 0.8795], ["O", "4e", 0.3669, 0.8669, 0.7244], ["O", "8f", 0.078, 0.1991, 0.8555]], "relaxed_in": "r²SCAN", "before_relaxation": {"source": "a guess, made by putting other elements into another crystal's structure, with its cell estimated from like compounds, by learned potentials and a fit to DFT's volumes", "space_group": "P-42_1m", "cell": {"a": 8.52, "c": 5.332}, "sites": [["Ra", "4e", 0.1705, 0.6705, 0.4922], ["Cu", "2a", 0, 0, 0], ["Si", "4e", 0.367, 0.867, 0.027], ["O", "2c", 0, 0.5, 0.8775], ["O", "4e", 0.3672, 0.8672, 0.7235], ["O", "8f", 0.0767, 0.2033, 0.8423]]}}, "notes_on_the_results": {"notes": ["Through its 8 O, Ra shares a face with 1 Ra, edges with 4 Ra and 3 Si, and corners with 4 Cu and 3 Si. Through its 4 O, Cu shares corners with 8 Ra and 4 Si. Through its 4 O, Si shares edges with 3 Ra, and corners with 3 Ra, 2 Cu and 1 Si (Si–O–Si 142°).", "Another structure of this formula, one built by analogy with a form of Ba₂CuSi₂O₇, in space group C2/c, lies 7 meV per atom below the crystal. That structure has a formation energy of −2.749 eV per atom and 15.7 Å³ per atom, and is listed with 24 atoms in its primitive cell. On its own mesh of k-points, that structure's gap is 1.5 eV in r²SCAN (a full calculation may find another magnetic order, and a gap that differs by about 1 eV).", "The relaxed crystal is itself among the listed phases, one built by analogy with a form of Ba₂CuSi₂O₇.", "The band gap is indirect, from R to A. The least direct gap lies at R.", "Without a U, the gap in r²SCAN of a compound with moments on an open d shell can be several times too narrow."]}, "run_times": {"relaxation_and_ground_state": ["The learned potential PET-MAD, first guess at the structure, which DFT may not use (24 atoms): 15 s on 4 vCPUs (AMD EPYC).", "r²SCAN single point, 5 runs (24 atoms): from 38 s (24 k-points, light settings) to 1.9 min (24 k-points, spin-polarised) on 4 vCPUs (Intel Xeon), summing to 6.5 min.", "r²SCAN single point, 6 runs (spin-polarised): from 25 s to 1.9 min (both of those: 48 atoms, 16 k-points, light settings) on 16 vCPUs (Intel Xeon), summing to 5.8 min.", "r²SCAN relaxation (24 atoms, 24 k-points, spin-polarised, 8 steps): 3.1 min on 16 vCPUs (Intel Xeon).", "r²SCAN single point with band energies, 3 runs (24 atoms, spin-polarised): from 31 s (16 k-points, bands at 11 k-points) to 2.5 min (175 k-points, bands at 25 k-points) on 16 vCPUs (Intel Xeon), summing to 4.3 min.", "r²SCAN+SOC single point with band energies (24 atoms, 16 k-points, bands at 11 k-points): 2.6 min on 16 vCPUs (Intel Xeon).", "Together these used 4.7 vCPU-hours."]}}